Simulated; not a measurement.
{"formula": "La3ZnAlS7", "space_group": "P6_3", "property": "infrared spectrum", "method": {"name": "r²SCAN, from the harmonic vibrations at Γ and the Born charges", "program": "dft", "known_error": "In our tests of r²SCAN on 200 measured infrared and Raman lines of 41 crystals, half of the frequencies were within 1.6% and nine in ten within 7%, soft ones worst, but no intensity was compared with a measurement."}, "notes": ["By symmetry, the optical modes are 12E2, seen in Raman spectra alone; 11A + 11E1, seen in both Raman and infrared spectra; and 12B, seen in neither.", "Only a few kinds of bond are examined in naming a mode's motion, so it may also stretch others.", "The lines are at their harmonic, transverse frequencies. Stability away from Γ wasn't calculated. Intensities are areas, averaged over directions and for a mole of the formula as it's written. A relative one has the largest as 100, and is null where symmetry forbids the line. Brackets give the direction of the field that is absorbed. Only the main shares of the kinetic energy are given.", "The remaining notes are on the crystal's structure and ground state.", "The gap in r²SCAN is typically 20 to 30% too narrow, by our tests."], "caution": "The crystal's structure or ground state is in some doubt; see the notes after the results.", "structure": {"cell": {"a": 10.277, "c": 6.118}, "sites": [["La", "6c", 0.1377, 0.3752, 0], ["Zn", "2a", 0, 0, 0.0635], ["Al", "2b", "1/3", "2/3", 0.4189], ["S", "2b", "1/3", "2/3", 0.7827], ["S", "6c", 0.0927, 0.2486, 0.5334], ["S", "6c", 0.1037, 0.5831, 0.2723]], "relaxed_in": "r²SCAN", "starting_structure": "a calculated one from the Materials Project"}, "values": {"infrared_active_lines": 22, "strongest_line_cm-1": 229, "its_intensity_km_per_mol": 1565, "total_intensity_km_per_mol": 5719, "highest_polar_longitudinal_frequency_cm-1": 487, "lines": [{"frequency_cm-1": 44, "symmetry": "A (∥ c)", "relative_intensity": 1, "raman_active": true, "kinetic_energy": "Zn 54%, La 33%"}, {"frequency_cm-1": 59, "symmetry": "A (∥ c)", "relative_intensity": 0, "raman_active": true, "kinetic_energy": "La 64%, Zn 26%"}, {"frequency_cm-1": 71, "symmetry": "E2", "relative_intensity": null, "raman_active": true, "kinetic_energy": "La 75%"}, {"frequency_cm-1": 76, "symmetry": "E1 (⊥ c)", "relative_intensity": 0, "raman_active": true, "kinetic_energy": "La 91%"}, {"frequency_cm-1": 82, "symmetry": "B", "relative_intensity": null, "raman_active": false, "kinetic_energy": "La 88%"}, {"frequency_cm-1": 85, "symmetry": "E2", "relative_intensity": null, "raman_active": true, "kinetic_energy": "La 80%"}, {"frequency_cm-1": 89, "symmetry": "B", "relative_intensity": null, "raman_active": false, "kinetic_energy": "La 81%"}, {"frequency_cm-1": 98, "symmetry": "E1 (⊥ c)", "relative_intensity": 3, "raman_active": true, "kinetic_energy": "La 71%, Zn 15%"}, {"frequency_cm-1": 101, "symmetry": "E2", "relative_intensity": null, "raman_active": true, "kinetic_energy": "Zn 45%, S 28%, La 27%"}, {"frequency_cm-1": 110, "symmetry": "B", "relative_intensity": null, "raman_active": false, "kinetic_energy": "Zn 90%"}, {"frequency_cm-1": 111, "symmetry": "E2", "relative_intensity": null, "raman_active": true, "kinetic_energy": "La 79%"}, {"frequency_cm-1": 122, "symmetry": "E1 (⊥ c)", "relative_intensity": 0, "raman_active": true, "kinetic_energy": "S 56%, Zn 22%, La 18%"}, {"frequency_cm-1": 133, "symmetry": "A (∥ c)", "relative_intensity": 19, "raman_active": true, "kinetic_energy": "S 84%"}, {"frequency_cm-1": 138, "symmetry": "B", "relative_intensity": null, "raman_active": false, "kinetic_energy": "La 95%"}, {"frequency_cm-1": 138, "symmetry": "E1 (⊥ c)", "relative_intensity": 23, "raman_active": true, "kinetic_energy": "S 59%, La 19%"}, {"frequency_cm-1": 150, "symmetry": "E2", "relative_intensity": null, "raman_active": true, "kinetic_energy": "S 56%, Al 26%, La 16%"}, {"frequency_cm-1": 151, "symmetry": "A (∥ c)", "relative_intensity": 27, "raman_active": true, "kinetic_energy": "S 53%, La 40%"}, {"frequency_cm-1": 152, "symmetry": "E1 (⊥ c)", "relative_intensity": 39, "raman_active": true, "kinetic_energy": "S 60%, La 30%"}, {"frequency_cm-1": 167, "symmetry": "A (∥ c)", "relative_intensity": 11, "raman_active": true, "kinetic_energy": "La 83%"}, {"frequency_cm-1": 174, "symmetry": "B", "relative_intensity": null, "raman_active": false, "kinetic_energy": "S 86%"}, {"frequency_cm-1": 181, "symmetry": "E2", "relative_intensity": null, "raman_active": true, "kinetic_energy": "S 89%"}, {"frequency_cm-1": 190, "symmetry": "E2", "relative_intensity": null, "raman_active": true, "kinetic_energy": "S 99%"}, {"frequency_cm-1": 193, "symmetry": "E1 (⊥ c)", "relative_intensity": 4, "raman_active": true, "kinetic_energy": "S 94%"}, {"frequency_cm-1": 194, "symmetry": "B", "relative_intensity": null, "raman_active": false, "kinetic_energy": "S 69%, La 15%, Al 15%"}, {"frequency_cm-1": 195, "symmetry": "A (∥ c)", "relative_intensity": 0, "raman_active": true, "kinetic_energy": "S 87%"}, {"frequency_cm-1": 206, "symmetry": "A (∥ c)", "relative_intensity": 0, "raman_active": true, "kinetic_energy": "S 91%"}, {"frequency_cm-1": 211, "symmetry": "E2", "relative_intensity": null, "raman_active": true, "kinetic_energy": "S 91%"}, {"frequency_cm-1": 213, "symmetry": "E1 (⊥ c)", "relative_intensity": 9, "raman_active": true, "kinetic_energy": "S 92%"}, {"frequency_cm-1": 220, "symmetry": "B", "relative_intensity": null, "raman_active": false, "kinetic_energy": "S 95%"}, {"frequency_cm-1": 226, "symmetry": "B", "relative_intensity": null, "raman_active": false, "kinetic_energy": "S 97%"}, {"frequency_cm-1": 229, "symmetry": "E1 (⊥ c)", "relative_intensity": 100, "raman_active": true, "kinetic_energy": "S 87%"}, {"frequency_cm-1": 240, "symmetry": "E2", "relative_intensity": null, "raman_active": true, "kinetic_energy": "S 95%"}, {"frequency_cm-1": 260, "symmetry": "E2", "relative_intensity": null, "raman_active": true, "kinetic_energy": "S 92%"}, {"frequency_cm-1": 264, "symmetry": "A (∥ c)", "relative_intensity": 13, "raman_active": true, "kinetic_energy": "S 83%, Al 16%"}, {"frequency_cm-1": 280, "symmetry": "B", "relative_intensity": null, "raman_active": false, "kinetic_energy": "S 87%"}, {"frequency_cm-1": 284, "symmetry": "E1 (⊥ c)", "relative_intensity": 11, "raman_active": true, "kinetic_energy": "S 95%"}, {"frequency_cm-1": 311, "symmetry": "B", "relative_intensity": null, "raman_active": false, "kinetic_energy": "S 99%", "motion": "stretches Zn–S"}, {"frequency_cm-1": 327, "symmetry": "A (∥ c)", "relative_intensity": 0, "raman_active": true, "kinetic_energy": "S 99%", "motion": "stretches Zn–S"}, {"frequency_cm-1": 346, "symmetry": "E2", "relative_intensity": null, "raman_active": true, "kinetic_energy": "S 68%, Zn 31%", "motion": "stretches Zn–S"}, {"frequency_cm-1": 349, "symmetry": "A (∥ c)", "relative_intensity": 1, "raman_active": true, "kinetic_energy": "S 99%"}, {"frequency_cm-1": 351, "symmetry": "B", "relative_intensity": null, "raman_active": false, "kinetic_energy": "S 99%"}, {"frequency_cm-1": 353, "symmetry": "E1 (⊥ c)", "relative_intensity": 12, "raman_active": true, "kinetic_energy": "S 67%, Zn 32%", "motion": "stretches Zn–S"}, {"frequency_cm-1": 421, "symmetry": "E1 (⊥ c)", "relative_intensity": 53, "raman_active": true, "kinetic_energy": "Al 59%, S 40%", "motion": "stretches Al–S"}, {"frequency_cm-1": 437, "symmetry": "E2", "relative_intensity": null, "raman_active": true, "kinetic_energy": "Al 59%, S 40%", "motion": "stretches Al–S"}, {"frequency_cm-1": 466, "symmetry": "A (∥ c)", "relative_intensity": 33, "raman_active": true, "kinetic_energy": "Al 62%, S 38%", "motion": "stretches Al–S"}, {"frequency_cm-1": 471, "symmetry": "B", "relative_intensity": null, "raman_active": false, "kinetic_energy": "Al 63%, S 37%", "motion": "stretches Al–S"}]}, "ground_state": {"method": "r²SCAN", "program": "dft", "energy_above_hull_meV_per_atom": 7, "magnetic_order": "none"}, "notes_on_the_results": {"notes": ["The Born charges, as means over directions and each element's atoms, are 4.20 for La, 1.49 for Zn, 2.58 for Al and −2.38 for S. A line's dipole needn't follow from the mean Born charges, since their principal values run from 3.41 to 5.13 for La, from 0.94 to 1.76 for Zn and from −3.04 to −1.86 for S.", "The remaining notes are on the crystal's structure and ground state.", "The crystal's relaxation moved far from the starting structure."]}, "run_times": {"this_property": ["r²SCAN DFPT Γ-point phonons, permittivity and Born charges with their ground state (24 atoms, 45 k-points, further k-points of its own for the field's response): 2.3 min on 16 vCPUs (AMD EPYC)."]}}